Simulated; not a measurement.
{"formula": "NiPt2", "space_group": "Immm", "property": "band gap", "method": {"name": "HSE06, without phonons or spin–orbit coupling", "program": "dft", "known_error": "In our tests HSE06 closed several narrow gaps, of up to 0.3 eV, and an optical one of 0.75 eV. A zero can also be false where the real crystal has a lower symmetry."}, "notes": ["The remaining notes are on the crystal's structure and ground state.", "r²SCAN can give a metal moments that are too large, or that the real one lacks, and can choose the wrong order."], "caution": "The crystal's structure or ground state is in some doubt; see the notes after the results.", "values": {"band_gap_eV": 0.0}, "structure": {"cell": {"a": 2.729, "b": 3.715, "c": 8.269}, "sites": [["Ni", "2a", 0, 0, 0], ["Pt", "4i", 0, 0, 0.3398]], "relaxed_in": "r²SCAN", "starting_structure": "a calculated one from the Alexandria database"}, "ground_state": {"method": "r²SCAN", "program": "dft", "energy_above_hull_meV_per_atom": 55, "band_gap_eV": 0.0, "band_gap_with_spin_orbit_eV": 0.0, "magnetic_order": "ferromagnetic"}, "notes_on_the_results": {"notes": ["Neither spin has a gap at the Fermi level in HSE06.", "The remaining notes are on the crystal's structure and ground state.", "The crystal lies 55 meV per atom above another structure of this formula, one from Alexandria in space group I4/mmm."]}, "run_times": {"this_property": ["HSE06 single point with band energies (3 atoms, 384 k-points, bands at 8 k-points, spin-polarised): 21 s on 16 vCPUs (AMD EPYC).", "HSE06 single point (3 atoms, 384 k-points, spin-polarised): 15 s on 16 vCPUs (AMD EPYC).", "Together these used 9.6 vCPU-minutes."]}}